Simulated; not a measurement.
{"formula": "Ca3Ag3Au2", "space_group": "P-62m", "property": "plasma frequency and Fermi velocity", "method": {"name": "r²SCAN", "program": "The DFT code and BoltzTraP2 26.3.1", "known_error": "In our tests on 28 metals, its plasma frequencies missed the measured ones by 13% in the median and were mostly too high, most of all in the magnets Fe and FeSn, at 1.7 and 2.6 times the measured."}, "notes": ["BoltzTraP2 interpolated the bands from 629 irreducible k-points. The sums over the Fermi surface are at 300 K, without spin–orbit coupling. The plasma frequency is Drude's, unscreened. All electrons are taken to have one mean free path λ, which isn't calculated. Correlations that make electrons heavier are left out."], "structure": {"cell": {"a": 7.345, "c": 4.005}, "sites": [["Ca", "3f", 0.3886, 0, 0], ["Ag", "3g", 0.7702, 0, 0.5], ["Au", "2d", "1/3", "2/3", 0.5]], "relaxed_in": "r²SCAN", "starting_structure": "a calculated one from the Alexandria database"}, "values": {"plasma_frequency_eV": 4.58, "rms_fermi_velocity_1e5_m_per_s": 7.48, "resistivity_times_mean_free_path_1e-16_ohm_m2": 18.6, "lowest_plasma_frequency_eV": 4.3, "highest_plasma_frequency_eV": 4.71, "resistivity_times_mean_free_path_along_best_axis_1e-16_ohm_m2": 17.3, "resistivity_times_mean_free_path_along_worst_axis_1e-16_ohm_m2": 21.8}, "ground_state": {"method": "r²SCAN", "program": "dft", "energy_above_hull_meV_per_atom": 20, "magnetic_order": "none"}, "notes_on_the_results": {"notes": ["The plasma frequency is 4.71 eV in the ab plane and 4.30 along c, with a root mean square of 4.58. On their own k-mesh, these sums have 0.34 states per eV and atom at the Fermi level.", "The resistivity times λ is 17.3 × 10⁻¹⁶ Ω m² in the ab plane and 21.8 along c, with a harmonic mean of 18.6."]}, "run_times": {"this_property": ["r²SCAN single point with band energies, 2 runs (8 atoms, 270 k-points): 22 s (bands at 56 k-points) and 35 s (bands at 108 k-points) on 4 vCPUs (AMD EPYC).", "r²SCAN single point with band energies, 5 runs (8 atoms, 270 k-points): from 17 s (bands at 252 k-points) to 28 s (bands at 320 k-points) on 16 vCPUs (AMD EPYC), summing to 2.0 min.", "BoltzTraP2, band interpolation and Boltzmann transport, 4 runs (8 atoms, 4 bands): from 9 s (56 irreducible k-points) to 10 s (629 irreducible k-points) on 4 vCPUs (Intel Xeon), summing to 37 s.", "Together these used 39 vCPU-minutes."]}}